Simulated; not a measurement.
{"formula": "BaCu2GeS4", "space_group": "I222", "property": "elastic stiffness", "method": {"name": "r²SCAN, from the stresses under small strains with the atoms relaxed, at 0 K", "program": "dft", "known_error": "In our tests of r²SCAN on semiconductors and insulators without moments, the bulk modulus was typically 6% from the measured one (167 crystals), and the shear modulus 4%, mostly too high (57)."}, "notes": ["The remaining notes are on the crystal's structure and ground state.", "r²SCAN puts Cu's and Ag's filled d levels too high, so such a compound's gap is typically 0.6 to 1.1 eV too narrow, and can close."], "caution": "Some of these results are doubtful; see the notes after them.", "structure": {"cell": {"a": 6.201, "b": 7.338, "c": 8.093}, "sites": [["Ba", "2a", 0, 0, 0], ["Cu", "4j", 0, 0.5, 0.163], ["Ge", "2c", 0, 0, 0.5], ["S", "8k", 0.2118, 0.1702, 0.6618]], "relaxed_in": "r²SCAN", "starting_structure": "a calculated one from the Alexandria database"}, "values": {"bulk_modulus_GPa": null, "shear_modulus_GPa": null, "young_modulus_GPa": null, "poisson_ratio": null, "elastically_stable": null, "elastic_constants_GPa": null, "density_g_per_cm3": 4.2}, "measured": ["Measured on Cu2BaGeS4 (trigonal): density 4.32 g/cm³ (experimental density).", "Measured on Cu2BaGeS4 (trigonal): density 4.32 g/cm³ (directly measured, not X-ray).", "Measured on Cu2BaGeS4 (trigonal): density 4.473 g/cm³ (calculated from X-ray cell)."], "ground_state": {"method": "r²SCAN", "program": "dft", "energy_above_hull_meV_per_atom": 38, "magnetic_order": "none"}, "notes_on_the_results": {"notes": ["A strain of about 1% moves atoms by up to 0.72 Å, and that cell ends about 9 meV per atom below the relaxed crystal. So the crystal is unstable, or only a small barrier keeps it from a lower structure, and there are no reliable elastic constants. Atoms of the site Cu move furthest, one of them roughly along [111], under the strain ε₁ = −1%, ε₄ = −1.5% (x along a and y in the plane of a and b).", "A linear fit to the stresses all the same gives, in GPa, C₁₁ = 32.9, C₁₂ = 23.1, C₁₃ = 12.3, C₂₂ = 42.1, C₂₃ = 19.7, C₃₃ = 54.0, C₄₄ = −51.1, C₅₅ = 19.9, C₆₆ = 22.3 (atoms relaxed under strains of about 1%, x along a and y in the plane of a and b). By those the crystal would be mechanically unstable, but such a fit can't show that it is. These numbers may be far off, and don't count as results.", "That fit includes the lower structure's stress, so its numbers aren't this crystal's.", "The remaining notes are on the crystal's structure and ground state.", "The crystal lies 38 meV per atom above another structure of this formula, one from the Materials Project in space group P3_121."]}, "run_times": {"this_property": ["r²SCAN relaxation in a fixed cell for the elastic constants, 6 runs (8 atoms, 320 k-points): from 24 s (4 steps) to 64 s (7 steps) on 16 vCPUs (AMD EPYC), summing to 3.7 min."]}}